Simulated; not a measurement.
{"formula": "BaNiSi2", "space_group": "R-3m", "property": "relaxed structure and formation energy", "method": {"name": "r²SCAN", "program": "dft", "known_error": "On alloys and other crystals with few anions or none in our tests, it missed measured formation enthalpies by 0.05 eV per atom and volumes by 1.5% on average. Its competing phases and elements may have used any of our builds. Put on one zero, their energies agreed within 0.13 meV per atom in nine of ten, but about one magnetic run in fifty ended in another state."}, "notes": ["A learned potential took the relaxation's first steps, and DFT finished it. No distortion of lower symmetry was looked for, except any that an order of spins or orbitals brings, so the crystal may be unstable against one.", "The hull is built from a list of measured and predicted phases of these elements, in the same method. Most of those were relaxed by a learned potential and then loosely by DFT, which in a few left the potential's cell as it was.", "In our tests the cohesive energies of 22 transition metals missed by 0.4 eV per atom on average, and a compound carries its elements' errors in proportion.", "The states at the Fermi level are averaged over about 0.1 eV.", "The formation energy is relative to bcc Ba, ferromagnetic fcc Ni and diamond Si."], "structure": {"cell": {"a": 3.947, "c": 18.292}, "sites": [["Ba", "3a", 0, 0, 0], ["Ni", "3b", 0, 0, 0.5], ["Si", "6c", 0, 0, 0.2008]], "relaxed_in": "r²SCAN", "before_relaxation": {"source": "a calculated one from the Alexandria database", "space_group": "R-3m", "cell": {"a": 3.973, "c": 18.351}, "sites": [["Ba", "3a", 0, 0, 0], ["Ni", "3b", 0, 0, 0.5], ["Si", "6c", 0, 0, 0.2018]]}}, "values": {"formation_energy_eV_per_atom": -0.529, "energy_above_hull_meV_per_atom": 41, "cohesive_energy_eV_per_atom": 4.54, "band_gap_eV": 0.0, "states_at_fermi_level_per_eV_per_atom": 0.42, "unenhanced_sommerfeld_coefficient_mJ_per_K2_per_mol_of_atoms": 0.98, "density_g_per_cm3": 5.09, "volume_Å3_per_atom": 20.57, "magnetic_order": "none", "dimensions_of_bonding": 3, "is_polar": false, "nearest_neighbours_Å": {"Ni–Si": 2.36, "Ba–Si": 3.33}, "neighbours": {"Ba": "8 Si (6 at 3.33 and 2 at 3.67 Å), 6 Ni at 3.81 Å and 6 Ba at 3.95 Å", "Ni": "6 Si at 2.36 Å", "Si": "3 Ni at 2.36 Å, 3 Si at 2.60 Å and 3 Ba at 3.33 Å [1 more Ba at 3.67 Å]"}, "shortest_distances_of_other_pairs_Å": {"Ni–Ni": 3.95}, "lowest_mixture_of_other_formulas": [{"formula": "BaNi2Si2", "space_group": "Cmcm", "share_of_atoms": 0.625, "formation_energy_eV_per_atom": -0.594, "structure_is_from": "the Materials Project"}, {"formula": "BaSi2", "space_group": "Pnma", "share_of_atoms": 0.375, "formation_energy_eV_per_atom": -0.456, "structure_is_from": "the Materials Project"}], "energy_above_that_mixture_meV_per_atom": 14}, "notes_on_the_results": {"notes": ["The crystal lies 41 meV per atom above another structure of this formula, one from Alexandria in space group Pmmn. That structure has a formation energy of −0.570 eV per atom and 20.7 Å³ per atom, and is listed with 8 atoms in its primitive cell. On its own mesh of k-points, that structure's gap is zero in r²SCAN.", "No lower state came from starting with parallel or opposed spins."]}, "run_times": {"relaxation_and_ground_state": ["The learned potential PET-OMat, first guess at the structure, which DFT may not use (4 atoms): 7 s on 4 vCPUs (AMD EPYC).", "r²SCAN single point, 8 runs: from 5 s (4 atoms, 108 k-points, spin-polarised) to 15 s (8 atoms, 196 k-points, spin-polarised, light settings) on 4 vCPUs (AMD EPYC), summing to 67 s.", "r²SCAN relaxation (4 atoms, 500 k-points, 6 steps): 12 s on 4 vCPUs (AMD EPYC).", "r²SCAN relaxation (4 atoms, 2,916 k-points, 5 steps): 13 s on 16 vCPUs (AMD EPYC).", "r²SCAN single point with band energies (4 atoms, 500 k-points, bands at 266 k-points): 10 s on 4 vCPUs (AMD EPYC).", "Together these used 9.9 vCPU-minutes."]}}